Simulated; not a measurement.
{"formula": "NaZn4P3", "space_group": "R-3m", "property": "band gap", "method": {"name": "HSE06, without phonons or spin–orbit coupling, but for the values that name the coupling", "program": "dft", "known_error": "In our tests on 150 semiconductors to which it gave 1 to 4 eV, HSE06 missed the measured gap by 0.3 eV on average, and was up to about 1 eV too narrow in ionic ones."}, "notes": ["HSE06's band edges were sought on its k-mesh, at points where the ground state's bands lie at or near their edges, and where its own levels pointed to a narrower gap. So a place that symmetry doesn't fix is usually taken from those bands, and is only rough.", "Coordinates of k are in the reciprocal axes of the conventional cell."], "caution": "The crystal's structure or ground state is in some doubt; see the notes after the results.", "structure": {"cell": {"a": 3.993, "c": 32.055}, "sites": [["Na", "3a", 0, 0, 0], ["Zn", "6c", 0, 0, 0.1986], ["Zn", "6c", 0, 0, 0.4062], ["P", "3b", 0, 0, 0.5], ["P", "6c", 0, 0, 0.2722]], "relaxed_in": "r²SCAN", "starting_structure": "a calculated one, made by putting other elements into a structure from the Materials Project or the Crystallography Open Database and relaxing it with the learned potential PET-OMat"}, "values": {"band_gap_eV": 1.17, "gap_type": "indirect", "valence_top_at": "Γ", "conduction_bottom_at": "near k = (0.41, 0, 0.95)", "least_direct_gap_eV": 1.6, "least_direct_gap_at": "Γ", "band_gap_with_spin_orbit_eV": 1.16}, "ground_state": {"method": "r²SCAN", "program": "dft", "energy_above_hull_meV_per_atom": 0, "band_gap_eV": 0.69, "magnetic_order": "none"}, "notes_on_the_results": {"notes": ["The gap with spin–orbit coupling is HSE06's, less the 0.01 eV that the coupling takes from the gap in r²SCAN on this structure.", "The remaining notes are on the crystal's structure and ground state.", "Learned potentials relaxed some other structures of this formula and put them higher, and DFT didn't calculate them, so one may still be lower."]}, "run_times": {"this_property": ["HSE06 single point with band energies (8 atoms, 98 k-points, bands at 3 k-points): 26 s on 16 vCPUs (Intel Xeon).", "r²SCAN+SOC single point with band energies (8 atoms, 98 k-points, with a search for the band edges over many further k-points): 4 s on 16 vCPUs (AMD EPYC).", "Together these used 8.0 vCPU-minutes.", "Of these, the runs added for a study of the band edges with spin–orbit coupling (methods run: r²SCAN+SOC) used 64 vCPU-seconds.", "A calculation may also rest on runs that weren't added for it."]}}